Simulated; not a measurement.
{"formula": "Li5Mn5O12", "space_group": "C2/m", "property": "magnetic ordering temperature, exchange couplings and magnons", "method": {"name": "r²SCAN+U (U = 1.7 eV on Mn) fit to collinear orders' energies, with a classical Monte Carlo", "program": "The DFT code and UppASD 6.0.2", "known_error": "On oxides and fluorides with a U it was mostly too low, and came within a quarter of the measured ordering temperature for 7 of 9 in our first test but only 1 of 11 in a second, where it gave 0.1 to 2 times the measured one, and it was far too high for a ferromagnetic iodide."}, "notes": ["The couplings are from the energies of collinear orders, with the relaxed crystal held. 26 runs were made, in cells of up to 44 atoms. The k-meshes have 24 to 50 points.", "The Curie–Weiss temperature is much rougher than an ordering temperature, and can have the wrong sign where couplings compete.", "A coupling's neighbours are the number of such pairs that an atom of its first site has, on average.", "With a U the couplings and magnons may still be too strong. Classical spins order too low, which can hide that in the temperature.", "An element's sites are numbered as they come in the structure.", "The remaining notes are on the crystal's structure and ground state.", "In our tests on oxides, the gap in r²SCAN with a U missed measured ones by 0.5 eV on average, and was about as often too wide as too narrow.", "r²SCAN+U can choose the wrong magnetic order, or give one to a crystal that really has none."], "caution": "Some of these results are doubtful; see the notes after them.", "structure": {"cell": {"a": 4.925, "b": 8.764, "c": 10.252, "beta": 99.37}, "sites": [["Li", "2a", 0, 0, 0], ["Li", "8j", 0.2194, 0.1582, 0.2072], ["Mn", "2d", 0, 0.5, 0.5], ["Mn", "4g", 0, 0.3373, 0], ["Mn", "4h", 0, 0.1661, 0.5], ["O", "4i", 0.1953, 0, 0.5931], ["O", "4i", 0.3773, 0, 0.1019], ["O", "8j", 0.1407, 0.1859, 0.8956], ["O", "8j", 0.2107, 0.3229, 0.5999]], "relaxed_in": "r²SCAN+U (U = 1.7 eV on Mn)", "starting_structure": "a calculated one from the Alexandria database"}, "values": {"neel_temperature_K": 48, "mean_field_temperature_K": 157, "curie_weiss_temperature_K": 11, "model_keeps_the_order": true, "magnon_bandwidth_meV": 37, "mean_spins_with_what_they_induce_μB": {"Mn1": 4.0, "Mn3": 3.0, "Mn2": 3.0}, "chief_couplings": [{"pair": "Mn1–Mn3", "distance_Å": 2.86, "neighbours": 4, "spins": "opposed", "J_meV": -9.6}, {"pair": "Mn1–Mn3", "distance_Å": 2.93, "neighbours": 2, "spins": "parallel", "J_meV": 13.1}, {"pair": "Mn3–Mn3", "distance_Å": 2.87, "neighbours": 2, "spins": "opposed", "J_meV": 2.7}, {"pair": "Mn3–Mn3", "distance_Å": 2.91, "neighbours": 1, "spins": "parallel", "J_meV": 5.0}, {"pair": "Mn3–Mn3", "distance_Å": 4.92, "neighbours": 2, "spins": "parallel", "J_meV": -1.8}, {"pair": "Mn3–Mn3", "distance_Å": 5.03, "neighbours": 4, "spins": "opposed", "J_meV": 1.6}, {"pair": "Mn2–Mn2", "distance_Å": 2.9, "neighbours": 2, "spins": "parallel", "J_meV": 3.1}, {"pair": "Mn2–Mn2", "distance_Å": 4.92, "neighbours": 2, "spins": "parallel", "J_meV": 2.6}]}, "ground_state": {"method": "r²SCAN+U", "program": "dft", "energy_above_hull_meV_per_atom": 75, "magnetic_order": "antiferromagnetic"}, "notes_on_the_results": {"notes": ["They are fitted to E = −Σ J e·e over pairs of unit vectors, so a positive J favours parallel spins. There are 16 couplings, out to 5.7 Å, which take in those of longer bonds. Of the couplings, 8 are too small to tell from none, and taken as none. The fit misses the energies by 0.68 meV per spin, where those energies span 29 meV per spin. With only 8 of the couplings it misses by 1.0, so the others may be standing in for something else, and the results are rough.", "All of one atom's couplings add up to: Mn1 +64.6, Mn3 +21.7, Mn2 +11.3 meV. In such a sum each counts as positive where it favours this order. In the model, parallel spins lie 11 meV per spin above this order, with the structure held.", "In the model this order is stable against every small turn, so no spiral, canting or other order lies lower.", "Near its ordering temperature its more weakly coupled spins have lost most of their order, which loosens the ties among the rest. So that temperature is from a second Monte Carlo, on a larger sample that is shaped for the stiffness left there. It is only an estimate, and may be the temperature at which the order spreads across one of that sample's layers. In one direction its order has next to no stiffness, since its layers or chains are hardly coupled or since couplings cancel, and a lone layer or chain of such spins never quite orders. So the Monte Carlo's figure is only an estimate: the temperature at which the order spreads across the finite sample that was simulated, or across one of its layers. Whether and where the real crystal orders would depend on its anisotropy and on quantum fluctuations, which are left out.", "The magnons are from linear spin-wave theory without anisotropy, and a softer mode lies below the long waves, so no speed is given for them.", "With the same couplings, quantum spins that all had one S would have mean-field and Curie–Weiss temperatures (S + 1)/S times as large as these classical ones. But the model's moments differ in size, and if the real spins do too, no such factor holds.", "The remaining notes are on the crystal's structure and ground state.", "The crystal's relaxation began in space group P-1 with 22 atoms in the primitive cell, and ended within 0.03 Å of the higher symmetry of space group C2/m."]}, "run_times": {"this_property": ["r²SCAN+U single point, 26 runs (spin-polarised): from 12 s (22 atoms, 50 k-points) to 74 s (44 atoms, 24 k-points) on 16 vCPUs, summing to 13 min.", "UppASD, classical Heisenberg Monte Carlo temperature scan with the model's ground state and spin waves (10 spins and 38 couplings per cell, supercells of some thousands of spins): 36 s on 16 vCPUs (AMD EPYC).", "UppASD, classical Heisenberg Monte Carlo temperature scan on a larger sample (a supercell of some tens of thousands of spins): 2.7 min on 16 vCPUs (AMD EPYC).", "Together these used 4.4 vCPU-hours."]}}